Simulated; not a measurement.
{"formula": "RbPdSe", "space_group": "C2/m", "property": "relaxed structure and formation energy", "method": {"name": "r²SCAN+rVV10", "program": "dft"}, "notes": ["The hull is built from a list of measured and predicted phases of these elements, in the same method. Most of those were relaxed by a learned potential and then loosely by DFT, which in a few left the potential's cell as it was.", "In our tests the cohesive energies of 22 transition metals missed by 0.4 eV per atom on average, and a compound carries its elements' errors in proportion.", "The states at the Fermi level are averaged over about 0.1 eV.", "The formation energy is relative to bcc Rb, fcc Pd (ferromagnetic in r²SCAN+rVV10, unlike the real metal; the moments lower that metal by about 10 meV per Pd atom) and trigonal Se."], "values": {"formation_energy_eV_per_atom": -0.79, "energy_above_hull_meV_per_atom": 82, "cohesive_energy_eV_per_atom": 3.45, "band_gap_eV": 0.0, "states_at_fermi_level_per_eV_per_atom": 0.25, "unenhanced_sommerfeld_coefficient_mJ_per_K2_per_mol_of_atoms": 0.6, "density_g_per_cm3": 5.26, "volume_Å3_per_atom": 28.48, "magnetic_order": "none", "dimensions_of_bonding": 3, "is_polar": false, "nearest_neighbours_Å": {"Pd–Se": 2.44, "Rb–Pd": 3.31}, "neighbours": {"Rb": "5 Pd at 3.31 to 3.74 Å, 5 Se (1 at 3.55, 2 at 3.57 and 2 at 3.63 Å) and 2 Rb at 3.98 and 4.07 Å [2 more Se at 4.20 Å]", "Pd": "3 Se (2 at 2.44 and 1 at 2.58 Å), 2 Pd at 2.71 Å and 5 Rb at 3.31 to 3.74 Å", "Se": "3 Pd (2 at 2.44 and 1 at 2.58 Å) and 5 Rb (1 at 3.55, 2 at 3.57 and 2 at 3.63 Å)"}, "lowest_mixture_of_other_formulas": [{"formula": "Rb2PdSe2", "space_group": "Immm", "share_of_atoms": 0.833, "formation_energy_eV_per_atom": -1.047, "structure_is_from": "the Materials Project"}, {"formula": "Pd", "share_of_atoms": 0.167}], "energy_above_that_mixture_meV_per_atom": 82}, "structure": {"cell": {"a": 12.612, "b": 4.408, "c": 6.419, "beta": 106.77}, "sites": [["Rb", "4i", 0.1006, 0, 0.3026], ["Pd", "4i", 0.2053, 0, 0.885], ["Se", "4i", 0.3704, 0, 0.2343]], "relaxed_in": "r²SCAN+rVV10", "before_relaxation": {"source": "a calculated one from the Alexandria database", "space_group": "P-1", "cell": {"a": 4.502, "b": 6.688, "c": 6.795, "alpha": 106.78, "beta": 108.54, "gamma": 90.81}, "sites": [["Rb", "2i", 0.0935, 0.3058, 0.2035], ["Pd", "2i", 0.2031, 0.8875, 0.4066], ["Se", "2i", 0.3656, 0.2328, 0.7312]]}}, "notes_on_the_results": {"notes": ["DFT reaches this structure both by itself and after a learned potential has taken the relaxation's first steps. No distortion of lower symmetry was looked for, except any that an order of spins or orbitals brings, so the crystal may be unstable against one.", "The crystal's relaxation began in space group P-1 with 6 atoms in the primitive cell, and ended within 0.03 Å of the higher symmetry of space group C2/m.", "Through its 3 Se, Pd shares edges with 2 Pd, and corners with 2 Pd (Pd–Se–Pd 130°). That count leaves out Rb.", "Another structure of this formula, one from Alexandria in space group P-1, is level with the crystal, and has nearly the same volume.", "No lower state came from starting with parallel spins.", "Its electrons could fill whole bands, but these overlap the next by at least 1.88 eV."], "on_the_method": {"known_error": "On compounds with a large volume per atom in our tests, it missed measured formation enthalpies by 0.06 eV per atom and volumes by 1.7% on average. Its competing phases and elements may have used any of our builds. Put on one zero, their energies agreed within 0.13 meV per atom in nine of ten, but about one magnetic run in fifty ended in another state."}}, "run_times": {"relaxation_and_ground_state": ["The learned potential PET-MAD, first guess at the structure, which DFT may not use (6 atoms): 15 s on 4 vCPUs (AMD EPYC).", "r²SCAN+rVV10 single point, 2 runs (6 atoms, 60 k-points, spin-polarised): 15 to 22 s each on 4 vCPUs (Intel Xeon).", "r²SCAN+rVV10 single point, 3 runs (6 atoms, 210 k-points, light settings): from 10 s to 16 s (spin-polarised) on 16 vCPUs (Intel Xeon), summing to 41 s.", "r²SCAN+rVV10 relaxation, 3 runs (6 atoms): from 7 s (80 k-points, 4 steps) to 56 s (210 k-points, 8 steps) on 16 vCPUs (Intel Xeon), summing to 1.7 min.", "r²SCAN+rVV10 single point with band energies (6 atoms, 288 k-points, bands at 684 k-points): 20 s on 16 vCPUs (Intel Xeon).", "Together these used 47 vCPU-minutes."]}}